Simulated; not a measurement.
{"formula": "AgP3Se6", "space_group": "C2", "property": "Seebeck coefficient against doping and temperature", "of": {"carriers": "electrons"}, "method": {"name": "Boltzmann equation at a constant relaxation time, on r²SCAN's bands with spin–orbit coupling and without rVV10", "program": "The DFT code and BoltzTraP2 26.3.1", "known_error": "In our only tests with gaps over 1 eV in r²SCAN, on three oxides and TiCoSb, whose gaps reach 2.2 eV, it fell short of all 14 measured coefficients, typically by a third."}, "notes": ["BoltzTraP2 interpolated the bands from 357 k-points that symmetry leaves distinct, and misses further points near the edges by about 1 meV.", "Each mass is that of one parabolic band with as many electrons and the same conductivity or Seebeck coefficient. Those are of the electrons alone, and count the undoped crystal's own among them.", "The values without an axis are for grains of all orientations side by side. In so low a symmetry the axes are the conductivity's principal ones, which are found anew at each doping and temperature.", "While one sign of carrier conducts, the coefficient depends on how the relaxation time changes with energy, and not on its length. The second set of values has scattering in proportion to the density of states, which in doped crystals missed measurements by more, nearly always falling short, and sometimes had the wrong sign.", "The highest power factor is sought among the dopings of 10¹⁷ to 10²¹ per cm³ that give the coefficient the carriers' own sign, and leave the Fermi level within 0.5 eV of the gap.", "Doping only moves the Fermi level in the static crystal's bands, which is crude at 10²¹ per cm³. Phonon drag and polarons are left out, and whether the crystal can be so doped or so heated isn't calculated.", "The remaining notes are on the crystal's structure and ground state.", "r²SCAN+rVV10 puts Cu's and Ag's filled d levels too high, so such a compound's gap is typically 0.6 to 1.1 eV too narrow, and can close."], "caution": "Some of these results are doubtful; see the notes after them.", "structure": {"cell": {"a": 6.254, "b": 11.385, "c": 6.98, "beta": 105.9}, "sites": [["Ag", "2a", 0, 0, 0], ["P", "2a", 0, 0.3367, 0], ["P", "4c", 0.0501, 0.6828, 0.1655], ["Se", "4c", 0.2197, 0.5225, 0.2793], ["Se", "4c", 0.2402, 0.341, 0.747], ["Se", "4c", 0.224, 0.1976, 0.2397]], "relaxed_in": "r²SCAN+rVV10", "starting_structure": "a calculated one, made by putting other elements into a structure from the Materials Project or the Crystallography Open Database and relaxing it with the learned potential PET-OMat"}, "values": {"net_doping_per_cm3": [1e+18, 1e+19, 1e+20, 1e+21], "seebeck_coefficient_microvolt_per_K": {"300 K": [-479, -288, -133, -47], "600 K": [-602, -405, -221, -84], "900 K": [-593, -470, -279, -113]}, "seebeck_coefficient_with_scattering_by_density_of_states_microvolt_per_K": {"300 K": [-388, -199, -65, -2], "600 K": [-504, -308, -133, -14], "900 K": [-487, -376, -188, -37]}, "seebeck_coefficient_by_axis_microvolt_per_K": {"best conducting": {"300 K": [-480, -289, -133, -50], "600 K": [-603, -406, -223, -91], "900 K": [-608, -474, -283, -119]}, "second": {"300 K": [-479, -288, -133, -44], "600 K": [-600, -404, -219, -78], "900 K": [-593, -466, -274, -106]}, "third": {"300 K": [-478, -287, -132, -43], "600 K": [-601, -404, -220, -82], "900 K": [-560, -468, -276, -112]}}, "conductivity_over_relaxation_time_1e18_per_ohm_m_s": {"300 K": [0.041, 0.4, 3.7, 26], "600 K": [0.034, 0.34, 3.2, 23], "900 K": [0.03, 0.28, 2.6, 20]}, "conductivity_over_relaxation_time_by_axis_1e18_per_ohm_m_s": {"best conducting": {"300 K": [0.051, 0.5, 4.7, 33], "600 K": [0.043, 0.43, 4.1, 30], "900 K": [0.038, 0.35, 3.4, 26]}, "second": {"300 K": [0.048, 0.48, 4.4, 30], "600 K": [0.04, 0.4, 3.8, 27], "900 K": [0.035, 0.32, 3.1, 22]}, "third": {"300 K": [0.023, 0.23, 2.1, 14], "600 K": [0.02, 0.19, 1.8, 13], "900 K": [0.018, 0.16, 1.5, 11]}}, "undoped_seebeck_coefficient_microvolt_per_K": {"600 K": -14, "900 K": -12}, "undoped_seebeck_coefficient_with_scattering_by_density_of_states_microvolt_per_K": {"600 K": 119, "900 K": 85}, "undoped_seebeck_coefficient_by_axis_microvolt_per_K": {"best conducting": {"600 K": 110, "900 K": 33}, "second": {"600 K": -126, "900 K": -27}, "third": {"600 K": -82, "900 K": -72}}, "undoped_conductivity_over_relaxation_time_1e18_per_ohm_m_s": {"600 K": 0.00025, "900 K": 0.013}, "undoped_conductivity_over_relaxation_time_by_axis_1e18_per_ohm_m_s": {"best conducting": {"600 K": 0.00032, "900 K": 0.016}, "second": {"600 K": 0.00026, "900 K": 0.014}, "third": {"600 K": 0.00016, "900 K": 0.008}}, "undoped_carriers_of_each_sign_per_cm3": {"600 K": 3600000000000000.0, "900 K": 2.3e+17}, "fermi_level_above_the_conduction_band_bottom_eV": {"300 K": [-0.07, -0.01, 0.08, 0.26], "600 K": [-0.22, -0.1, 0.04, 0.24], "900 K": [-0.39, -0.22, -0.03, 0.21]}, "conductivity_mass_in_electron_masses": {"300 K": [0.69, 0.7, 0.76, 1.1], "600 K": [0.82, 0.83, 0.87, 1.2], "900 K": [1.0, 1.0, 1.1, 1.4]}, "seebeck_mass_in_electron_masses": {"300 K": [0.9, 0.93, 1.1, 1.6], "600 K": [1.2, 1.2, 1.2, 1.5], "900 K": [1.3, 1.3, 1.3, 1.4]}, "highest_power_factor_over_relaxation_time_1e10_W_per_m_K2_s": {"300 K": 6.7, "600 K": 19, "900 K": 29}, "doping_at_that_power_factor_per_cm3": {"300 K": 2e+20, "600 K": 4e+20, "900 K": 5e+20}, "seebeck_coefficient_at_that_power_factor_microvolt_per_K": {"300 K": -107, "600 K": -134, "900 K": -161}, "gap_of_these_bands_eV": 1.01}, "ground_state": {"method": "r²SCAN+rVV10", "program": "dft", "energy_above_hull_meV_per_atom": 13, "magnetic_order": "none"}, "notes_on_the_results": {"notes": ["The undoped crystal's own electrons and holes change the coefficient by 10 μV/K or more up to 10¹⁸ per cm³ at 900 K, and the second set's often at heavier doping and lower temperature too. Those values hang on the gap, and on giving electrons and holes the same relaxation time. r²SCAN usually makes a gap too narrow. HSE06 gives these bands a gap of 1.38 eV.", "The bands have a gap of 1.01 eV, against a gap of 1.05 eV without spin–orbit coupling.", "Within 0.3 eV of their bottom, the conduction bands have minima at a point near k = (0.35, 0.99, −0.3) (2 valleys, in one spin–orbit branch) and at a point near k = (0.37, 0.99, −0.32) (2 valleys, in one spin–orbit branch, 0.05 eV higher). Here k is in the reciprocal axes of the conventional cell. Valleys with a barrier of under 15 meV between them count as one. Where the coupling parts the spins, a valley that is named for a point may lie beside it.", "The undoped values hang on the gap, and the coefficient above all on the assumption that electrons and holes have the same relaxation time. At 600 and 900 K the two sets disagree even in its sign, so the bands alone don't settle it. At 600 K they hold only for a perfect crystal, since a real one's defects can outnumber so few carriers. At 300 K the gap is too wide for the sums to give them.", "The remaining notes are on the crystal's structure and ground state.", "The crystal's relaxation moved far from the starting structure."]}, "run_times": {"this_property": ["r²SCAN single point, 2 runs (10 atoms): 11 s (45 k-points) and 29 s (180 k-points) on 4 vCPUs (AMD EPYC).", "r²SCAN single point with band energies, 2 runs (10 atoms, 45 k-points): 12 s (bands at 16 k-points) and 25 s (bands at 77 k-points) on 4 vCPUs (AMD EPYC).", "r²SCAN+SOC single point with band energies, 3 runs (10 atoms, 45 k-points): from 43 s (bands at 144 k-points) to 78 s (bands at 198 k-points) on 16 vCPUs, summing to 3.0 min.", "BoltzTraP2, band interpolation and Boltzmann transport (10 atoms, 16 bands, 357 irreducible k-points): 7 s on 4 vCPUs (Intel Xeon).", "BoltzTraP2, band interpolation and search for valleys (10 atoms, 16 bands, 357 irreducible k-points): 3 s on 4 vCPUs (Intel Xeon).", "Together these used 54 vCPU-minutes."]}}